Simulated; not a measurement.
{"formula": "PdAu3", "space_group": "I4/mmm", "property": "optical response and colour of a metal", "method": {"name": "r²SCAN", "program": "dft", "known_error": "In our tests on 21 metals, its reflectance near 633 nm missed the measured one by 4 percentage points in the median, but by 19 to 28 in copper, TiN and AuAl₂, and in an earlier test by 38 in VN."}, "notes": ["The spectrum is that of independent particles, without local fields or spin–orbit coupling. The free electrons' damping isn't calculated, but taken as 0.1 eV. The transitions between bands are smeared by 0.1 eV, and their lifetimes, which would smooth peaks and dips, are left out.", "A reflectance is a flat surface's at normal incidence, and the colour is that of its mirror reflection in daylight. They and ε are means over polarisations. The film is free-standing and has that mean ε, and the sunlight is AM1.5G. The sphere is far smaller than the wavelength, and a value for a range is a mean over photon energy.", "r²SCAN puts the filled d bands of Au too high, so any transitions from them begin too low, in a true metal by some tenths of an eV.", "The lowest plasmon is taken as the first energy at which ε₁ rises through zero with an ε₂ under 2, or under 5 if that zero is sharp."], "values": {"unscreened_plasma_energy_of_free_electrons_eV": 7.14, "least_unscreened_plasma_energy_over_polarisations_eV": 7.06, "polarisation_of_plasmon_and_onset": "none, as they are those of the mean ε", "lowest_plasmon_eV": null, "interband_onset_eV": null, "reflectance_percent": {"450 nm": 53, "550 nm": 55, "633 nm": 58, "650 nm": 59}, "permittivity_at_633_nm": {"ε1": -6.0, "ε2": 14}, "interband_ε2": {"0.5 eV": 11, "0.75 eV": 15, "1 eV": 13, "1.25 eV": 16, "1.5 eV": 15, "2 eV": 13, "3 eV": 9.7, "5 eV": 4.8}, "plasmonic_quality_−ε1/ε2_at_633_nm": 0.43, "colour_CIELAB": {"L*": 79, "a*": 1, "b*": 2, "C*": 2}, "sunlight_absorbed_by_an_opaque_piece_percent": 33, "daylight_through_a_10_nm_film_percent": 31, "width_of_hyperbolic_range_eV": 0.0, "absorption_of_a_small_sphere_in_water_um2_per_um3": {"400 to 700 nm": 22, "700 to 1350 nm": 5.6}, "mean_interband_ε2_from_800_to_2500_nm": 14}, "structure": {"cell": {"a": 4.129, "c": 7.894}, "sites": [["Pd", "2a", 0, 0, 0], ["Au", "2b", 0, 0, 0.5], ["Au", "4d", 0, 0.5, 0.25]], "relaxed_in": "r²SCAN", "starting_structure": "a calculated one from the Materials Project"}, "ground_state": {"method": "r²SCAN", "program": "dft", "energy_above_hull_meV_per_atom": 0, "magnetic_order": "none"}, "notes_on_the_results": {"notes": ["The free electrons' plasma energy is 7.14 eV (7.1 across c and 7.3 along c). The mean ε₁ first rises through zero at 5.19 eV, but with an ε₂ of 4.8 that is too damped to count as a plasmon. With such a loss a zero counts only if its width is under a fifth of its energy, and this one's width is more than that energy. The mean ε has no plasmon up to 24 eV.", "Up to 8 eV, the mean ε₂ of the transitions between bands has a local peak of 16 at 1.3 eV. It is already over 1 at 0.3 eV, the lowest energy that is looked at, so no onset is given.", "At 633 nm, depending on the polarisation, it reflects 60% across c and 53% along c, a contrast of 8 points by the unrounded values.", "The absorption of a small sphere of it in water has no strong, clear peak between 0.5 and 5 eV, but rises to 76 μm² per μm³ by 5 eV. The sphere's plasmon needs ε₁ near −3.5 and a small ε₂.", "From 7.75 eV to 7.97 eV, ε₁ is negative for one polarisation and positive for another, and that is the widest of several such stretches. But to count as hyperbolic it has to be larger in size than ε₂ in both, and no such range is 0.05 eV wide. Within that stretch it comes nearest at 7.84 eV, where ε is 0.27 + 3.7i across c and −0.06 + 3.8i along c."]}, "run_times": {"this_property": ["r²SCAN single point with independent-particle optics (4 atoms, 864 k-points, 65 bands, k·p interpolation between the k-points): 48 s on 4 vCPUs (AMD EPYC)."]}}